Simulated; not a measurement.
{"material": "amorphous Al₅₆Si₃₂Y₇Sc₅ oxide", "family": "silicate, aluminate and oxynitride glasses", "design": {"Al": 56, "Mg": 0, "Sr": 0, "La": 0, "Y": 7, "Sc": 5, "Ta": 0, "Ti": 0, "nitrogen": 0}, "nominal_atomic_percent": {"Al": 21.05, "Si": 12.03, "Y": 2.63, "Sc": 1.88, "O": 62.41}, "method": "A learned potential (a NEP fitted to r²SCAN) cooled 16 melts of about 399 atoms from 3544 K at 7 K/ps in LAMMPS. Anions were kept from pairing in the melts, and any percentage of N in the name is of the anions. The densities and neighbours are the potential's, at 300 K, over the 16 that stayed amorphous. The mean coordination counts the anions around a cation, which lie within 2.4 Å of Al, 2.75 Å of Sc, 2.1 Å of Si and 3 Å of Y. The neighbours are counted in the same way. The rest are means over small cells, which the potential quenched faster. r²SCAN in the DFT code relaxed the atoms without spin, in a cell whose volume the potential had set, and HSE06 was run on the result. A gap lies between a cell's highest filled and lowest empty levels at Γ, so tail and defect states count. The formation energy is from the elements' crystals and O₂ and N₂ molecules, with no correction. The quench is many orders of magnitude faster than any real melt's, and the glass has no hydrogen or pores, so a deposited film may be denser or lighter. This composition may crystallise or unmix when it is really melted.", "check_against_measurements": {"summary": "This method's density was compared with 56 measurements on bulk silicate, aluminate and oxynitride glasses, of which 23 were new after the potential's last refit. It was 4% low on average and 11% low at worst, in the only glass with Ta, and a change between two glasses was off by 3.7% (root mean square). Only one glass had Ti, and every one with nitrogen also had Mg, Sr, Sc, Y or La. The number density is the same quantity over the known mean mass, so it has the same errors. No deposited film was compared, and nor was any gap, formation energy or coordination number.", "properties": {"density": {"bar": "met", "least_change_taken_as_resolved": "8%"}, "number density": {"bar": "met", "least_change_taken_as_resolved": "8%"}}}, "density_g_per_cm3": {"mean": 2.884, "standard_error": 0.011}, "atoms_per_nm3": {"mean": 78.148, "standard_error": 0.317}, "mean_coordination": {"mean": 4.459, "standard_error": 0.011}, "formation_energy_ev_per_atom": {"mean": -3.125, "standard_error": 0.006}, "r2scan_gap_ev": {"mean": 4.429, "standard_error": 0.055}, "hse06_gap_ev": {"mean": 5.56, "standard_error": 0.062}, "each_glass_density_g_per_cm3": [2.861, 2.949, 2.888, 2.811, 2.861, 2.898, 2.878, 2.839, 2.957, 2.926, 2.836, 2.862, 2.845, 2.872, 2.969, 2.899], "neighbours": {"Al": {"O": {"number": 4.331, "distance_angstrom": 1.812}}, "Sc": {"O": {"number": 5.675, "distance_angstrom": 2.161}}, "Si": {"O": {"number": 4.005, "distance_angstrom": 1.632}}, "Y": {"O": {"number": 6.69, "distance_angstrom": 2.388}}}, "small_cells": {"asked": 6, "relaxed": 6, "with_hse06": 6, "whose_relaxation_ended_early": 0, "with_crystalline_order": 0}, "run_times": ["a learned potential's quench at 7 K/ps in LAMMPS, 4 melts to a run, 4 runs (399 atoms): 4,223 to 4,359 s each on 4 vCPUs (AMD EPYC).", "a learned potential's quench of 6 small cells in LAMMPS (80 atoms): 204 s on 4 vCPUs (AMD EPYC).", "r²SCAN relaxation, 6 runs (77 to 80 atoms): 23 to 64 s each on 16 vCPUs (Intel Xeon).", "r²SCAN single point, 6 runs (77 to 80 atoms): 7 to 17 s each on 16 vCPUs (Intel Xeon).", "HSE06 single point, 6 runs (77 to 80 atoms): 10 to 27 s each on 16 vCPUs (AMD EPYC, Intel Xeon)."]}